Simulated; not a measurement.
{"formula": "Cs2PbNb6Br18", "space_group": "R-3", "property": "relaxed structure and formation energy", "method": {"name": "r²SCAN+rVV10", "program": "our DFT code"}, "notes": ["A learned potential took the relaxation's first steps, and DFT finished it. No distortion of lower symmetry was looked for, except any that an order of spins or orbitals brings, so the crystal may be unstable against one.", "The values with spin–orbit coupling rest on a further run, with no atom moved. All the others leave it out. In our tests on six compounds, our DFT code and VASP differed by 0.01 eV per atom on average in the coupling's effect on the formation energy.", "The hull is built from a list of measured and predicted phases of these elements, in the same method. Most of those were relaxed by a learned potential and then loosely by DFT, which in a few left the potential's cell as it was.", "In our tests the cohesive energies of 22 transition metals missed by 0.4 eV per atom on average, and a compound carries its elements' errors in proportion.", "Without spin–orbit coupling, which lowers free atoms of Tl, Pb, Bi and Po, the cohesive energy is too high.", "A label such as Br1 counts that element's sites, in the structure's order.", "Our list of phases has no other structure of this formula, so none was compared."], "caution": "Some of these results are doubtful; see the notes after them.", "structure": {"cell": {"a": 9.914, "c": 27.388}, "sites": [["Cs", "6c", 0, 0, 0.2774], ["Pb", "3a", 0, 0, 0], ["Nb", "18f", 0.0324, 0.1861, 0.5439], ["Br", "18f", 0.0336, 0.2642, 0.9369], ["Br", "18f", 0.0394, 0.2288, 0.3919], ["Br", "18f", 0.063, 0.2511, 0.1658]], "relaxed_in": "r²SCAN+rVV10", "before_relaxation": {"source": "a guess, made by putting other elements into another crystal's structure, and relaxing or resizing it with learned potentials", "space_group": "R-3", "cell": {"a": 10.067, "c": 27.721}, "sites": [["Cs", "6c", 0, 0, 0.2765], ["Pb", "3a", 0, 0, 0], ["Nb", "18f", 0.0343, 0.1852, 0.5436], ["Br", "18f", 0.0285, 0.2614, 0.9366], ["Br", "18f", 0.0408, 0.2255, 0.3929], ["Br", "18f", 0.0621, 0.2579, 0.1654]]}}, "values": {"formation_energy_eV_per_atom": -1.26, "energy_above_hull_meV_per_atom": 0, "cohesive_energy_eV_per_atom": 3.92, "band_gap_eV": 1.19, "gap_is_direct": false, "least_direct_gap_eV": 1.21, "density_g_per_cm3": 5.28, "volume_Å3_per_atom": 28.78, "magnetic_order": "none", "formation_energy_with_spin_orbit_eV_per_atom": -1.247, "band_gap_with_spin_orbit_eV": 1.18, "least_direct_gap_with_spin_orbit_eV": 1.2, "dimensions_of_bonding": 3, "is_polar": false, "nearest_neighbours_Å": {"Nb–Br": 2.6, "Pb–Br": 3.01, "Cs–Br": 3.6}, "neighbours": {"Cs": "12 Br at 3.60 to 3.83 Å [CsBr₁₂ anticuboctahedron]", "Pb": "6 Br at 3.01 Å [PbBr₆ octahedron]", "Nb": "5 Br at 2.60 to 2.84 Å and 4 Nb (2 at 2.95 and 2 at 2.96 Å)", "Br1": "1 Nb at 2.84 Å, 1 Pb at 3.01 Å (Nb–Br–Pb 133°) and 1 Cs at 3.60 Å", "Br2": "2 Nb at 2.61 and 2.62 Å (69° apart) and 2 Cs at 3.77 and 3.83 Å", "Br3": "2 Nb at 2.60 Å (69° apart) and 1 Cs at 3.79 Å"}, "lowest_mixture_of_other_formulas": [{"formula": "Nb3Br8", "space_group": "R-3m", "share_of_atoms": 0.56, "formation_energy_eV_per_atom": -1.123, "structure_is_from": "the Materials Project"}, {"formula": "Cs3Nb2Br9", "space_group": "P6_3/mmc", "share_of_atoms": 0.259, "formation_energy_eV_per_atom": -1.562, "structure_is_by_analogy": true}, {"formula": "CsPb2Br5", "space_group": "I4/mcm", "share_of_atoms": 0.148, "formation_energy_eV_per_atom": -1.345, "structure_is_from": "the Materials Project"}, {"formula": "Nb", "share_of_atoms": 0.032}], "energy_above_that_mixture_meV_per_atom": -26}, "notes_on_the_results": {"notes": ["Through its 6 Br, Pb shares corners with 6 Nb. Through its 5 Br, Nb shares corners with 1 Pb and 4 Nb (Nb–Br–Nb 69°). That count leaves out Cs.", "The formation energy is relative to bcc Cs, fcc Pb, bcc Nb and solid Br₂.", "The relaxed crystal is itself among the listed phases, one built by analogy with a form of Cs₂PbNb₆Cl₁₈.", "No lower state came from starting with parallel or opposed spins.", "The band gap is indirect, from the zone-boundary point k = (0, 0, 1.5) to a point near k = (0.24, −0.18, 0.94). At their nearest, the two edges' k-points lie 0.21 Å⁻¹ apart. The least direct gap lies at a point near k = (0.15, −0.07, 1.44). Here k is in the reciprocal axes of the conventional cell.", "Spin–orbit coupling narrows the gap in r²SCAN+rVV10 little, if at all. In our tests on such compounds of Pb, Bi or Po, that gap was typically 20 to 30% narrower than HSE06's, which may itself be too wide."], "on_the_method": {"known_error": "On compounds with a large volume per atom in our tests, it missed measured formation enthalpies by 0.06 eV per atom and volumes by 1.7% on average. Its competing phases and elements may have used any of our builds. Put on one zero, their energies agreed within 0.13 meV per atom in nine of ten, but about one magnetic run in fifty ended in another state."}}, "run_times": {"relaxation_and_ground_state": ["The learned potential PET-MAD, first guess at the structure, which DFT may not use (27 atoms): 14 s on 4 vCPUs (AMD EPYC).", "Our DFT code, r²SCAN+rVV10 single point, 2 runs (27 atoms): 18 s (4×4×4 k-mesh) and 20 s (16 k-points, spin-polarised) on 16 vCPUs (Intel Xeon).", "Our DFT code, r²SCAN+rVV10 single point, 3 runs (27 atoms, 2×2×2 k-mesh): from 13 s (light settings) to 26 s (spin-polarised, light settings) on 4 vCPUs (Intel Xeon), summing to 57 s.", "Our DFT code, r²SCAN+rVV10 relaxation (27 atoms, 16 k-points, 5 steps): 22 s on 16 vCPUs (Intel Xeon).", "Our DFT code, r²SCAN+rVV10 single point with band energies, 3 runs (27 atoms, 16 k-points): from 9 s (bands at 35 k-points) to 31 s (bands at 45 k-points) on 16 vCPUs, summing to 64 s.", "Our DFT code, r²SCAN+rVV10+SOC single point with band energies (27 atoms, 2×2×2 k-mesh, bands at 11 k-points): 21 s on 16 vCPUs (Intel Xeon).", "Together these used 43 vCPU-minutes."]}}